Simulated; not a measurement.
{"material": "amorphous SiO₂/largely crystalline HfO₂ with an oxide layer of 50% Ga and 50% Sc", "family": "dipole layers between amorphous silica and largely crystalline hafnia", "design": {"dopant": "Ga", "codopant": "Sc", "share": 50}, "added_cations_1e14_per_cm2": {"Ga": 3.63, "Sc": 3.63}, "method": "Learned potentials made this structure. NEP89 quenched the two films, and PET-MAD relaxed them, and then, with every mass set to 25 u, melted the middle of the stack at 5000 K, held it at 3200 K for 4.5 ps, cooled it to 1400 K in 9 ps and then to 100 K, and relaxed it. r²SCAN at 500 eV (PAW, Γ point, dipole correction) then relaxed it for up to 12 steps, towards 0.12 eV/Å. Atoms tagged 0 stayed where the potentials put them, and those tagged 2 moved as one body. The undoped stacks' and crystalline oxides' values were calculated beforehand in the DFT code, with the same PAW files. A threshold shift is the vacuum step of a blank, which is the same stack with a layer of HfO₂, less this stack's.", "check_against_measurements": "This method missed its check: for six elements, differences between mean shifts were 0.32 V off, where 0.25 was allowed and predicting no change gives 0.44. That supports a large change's direction, and not its size. The other quantities are unchecked. No measured shift was compared for Ga. Measured with Sc alone, in other stacks: −0.05 V for a whole film of its oxide, with fixed charge taken out (Adachi et al., ECS Transactions 11(4), 157, 2007).", "limits": "There is no silicon channel, gate metal or fixed charge, and the layer was put at the interface by hand. The potentials have no explicit long-range electrostatics. PET-MAD's energies favour large dipoles more than r²SCAN's do, so it probably exaggerates differences between layers. The slab's free faces can set its gap. The melt's height is fixed by an assumed volume for each oxide, which the added thickness mostly repeats.", "note": "This is one small glass. Its step scatters from glass to glass by 0.6 to 1.2 V, depending on the layer, so only the mean of many is a prediction. A state's shares are as the DFT code divides it among the atoms, and another division would give other shares.", "zero_of_the_shifts": "The blank only adds HfO₂ to HfO₂, which should shift nothing, yet its vacuum step lies 0.26 ± 0.05 V from that of the stack with no layer, for an unknown cause. So the zero of these shifts is unsure by about that much, and those from the blank were mostly more negative than the measured ones. This layer's mean shift is negative from the blank and positive from the stack with no layer, so the calculation doesn't show which way it moves a threshold.", "threshold_shift_of_all_cells_V": {"mean": -0.052, "standard_error": 0.061, "cells": 126, "mean_from_the_stack_with_no_layer": 0.207}, "r2SCAN": {"vacuum_step_hafnia_less_silica_eV": -2.019, "slab_gap_eV": 3.858, "highest_filled_state_shares": {"Si": 0.0, "O": 0.95, "Hf": 0.05, "Ga": 0.0, "Sc": 0.0}, "lowest_empty_state_shares": {"Si": 0.01, "O": 0.42, "Hf": 0.49, "Ga": 0.03, "Sc": 0.06}, "threshold_shift_V": 0.414, "largest_force_left_eV_per_angstrom": 0.09, "dopants": {"Ga": {"effective_coordination_number": 4.05, "oxygen_bond_angstrom": 1.87, "share_of_its_oxygens_on_Si": 0.57, "share_of_its_oxygens_on_Hf": 0.57}, "Sc": {"effective_coordination_number": 4.67, "oxygen_bond_angstrom": 2.059, "share_of_its_oxygens_on_Si": 0.3, "share_of_its_oxygens_on_Hf": 0.65}}, "Si_O_Si_bridges": 40, "oxygens_on_one_Si": 16, "O_O_bonds": 0}, "structure_from_the_learned_potentials": {"cell_angstrom": [10.5, 10.5, 29.0], "elements": "Si Si O O Si O O Si O Si Si Si O O O O Si Si O O O O Si O O O O O Si O Si O O O O O Si O Si O Si O O O O O O O O O Si O Si Si Si Si O Si O O O O O Si Si O O O O O O Si O Hf O Hf O O O O O O O O O Hf O Hf Hf O O O O O O Hf Hf O Hf Hf O O O O O O Hf Hf O Hf Hf Hf O O Hf O Hf O O Hf O Hf O O Hf Hf O Hf O O O O O O Hf O O O O Hf O Hf O O O O Ga O Sc O O O O Ga O O O O O Sc Sc Ga Ga Sc", "tags": "01100001000110100010110101011010010101101011100000010111000111101101010122212111112121121221121211112112222111212221222222221211222111221122111111111111111111111111", "positions_angstrom": [[4.136, 7.156, 6.507], [6.961, 1.543, 12.274], [7.652, 2.537, 11.189], [8.192, 3.64, 8.825], [0.783, 10.255, 6.159], [3.46, 0.611, 9.191], [5.888, 6.121, 8.725], [2.701, 6.687, 10.947], [10.328, 5.417, 8.104], [1.398, 2.364, 6.652], [1.23, 7.497, 6.078], [3.476, 7.678, 13.715], [6.431, 0.118, 11.779], [1.045, 3.868, 6.228], [3.189, 2.624, 10.647], [9.166, 0.664, 9.024], [3.33, 0.616, 7.583], [4.938, 7.411, 9.122], [3.074, 7.079, 15.243], [4.761, 0.127, 7.044], [6.445, 4.912, 13.576], [2.456, 4.082, 15.612], [5.347, 4.935, 7.703], [3.912, 4.271, 13.281], [4.253, 4.158, 8.612], [5.019, 7.677, 13.344], [7.31, 9.97, 7.26], [1.364, 6.956, 10.082], [7.847, 0.172, 14.674], [4.71, 5.647, 6.388], [8.588, 3.577, 10.379], [0.608, 2.029, 8.033], [0.932, 1.259, 5.523], [1.08, 0.847, 10.283], [3.703, 7.352, 8.066], [2.882, 5.112, 10.71], [5.804, 9.42, 7.328], [2.513, 7.14, 12.513], [9.256, 6.145, 15.986], [8.168, 1.87, 6.878], [10.443, 1.602, 9.441], [9.794, 10.191, 6.755], [6.7, 3.535, 15.845], [5.747, 2.439, 12.898], [9.62, 7.072, 12.296], [0.265, 6.257, 5.634], [1.03, 7.616, 7.707], [5.348, 8.243, 6.26], [2.071, 10.156, 7.177], [5.714, 8.797, 8.832], [7.937, 3.423, 7.252], [5.258, 5.71, 15.92], [8.584, 0.428, 7.502], [2.679, 1.074, 10.535], [3.931, 4.001, 10.219], [8.675, 6.71, 11.011], [6.418, 3.913, 7.075], [10.377, 4.962, 6.541], [2.784, 7.264, 5.65], [4.144, 7.41, 10.539], [8.008, 1.29, 13.514], [8.582, 5.071, 10.979], [4.656, 3.787, 20.105], [0.256, 6.779, 8.872], [5.391, 4.002, 12.689], [3.152, 9.263, 14.163], [2.973, 2.084, 6.954], [9.389, 7.228, 9.618], [0.846, 8.879, 5.308], [7.631, 6.073, 15.837], [8.918, 4.305, 6.297], [6.518, 4.996, 15.2], [3.616, 0.21, 23.628], [10.236, 7.207, 22.165], [6.102, 1.958, 21.865], [5.909, 6.925, 17.75], [6.1, 5.457, 21.872], [0.882, 2.412, 17.307], [4.214, 0.174, 17.295], [2.447, 8.346, 17.769], [7.204, 6.383, 19.088], [9.091, 0.267, 15.706], [0.85, 8.956, 21.872], [7.416, 3.836, 19.794], [0.848, 5.458, 21.878], [3.496, 9.077, 16.24], [6.191, 1.568, 18.355], [2.323, 1.958, 23.257], [0.002, 9.544, 16.051], [8.864, 3.706, 23.633], [8.825, 1.963, 21.669], [7.37, 10.387, 19.9], [10.17, 0.159, 20.082], [3.578, 1.965, 21.673], [4.68, 0.161, 20.033], [10.235, 3.708, 22.162], [3.872, 1.999, 19.42], [9.71, 5.886, 17.593], [8.701, 5.251, 19.593], [0.535, 1.976, 19.264], [6.1, 8.957, 21.869], [9.9, 7.21, 19.976], [10.18, 3.777, 20.044], [3.576, 8.956, 21.676], [3.614, 3.707, 23.631], [8.822, 5.457, 21.676], [2.322, 5.456, 23.262], [5.96, 9.921, 18.386], [9.166, 1.865, 18.451], [8.909, 9.11, 19.497], [2.322, 8.956, 23.26], [5.601, 2.002, 16.4], [8.864, 0.21, 23.623], [8.863, 7.207, 23.635], [7.571, 8.956, 23.258], [4.093, 1.865, 15.122], [10.239, 0.208, 22.156], [6.423, 3.706, 23.683], [3.573, 5.457, 21.675], [7.573, 1.958, 23.253], [3.613, 7.207, 23.63], [4.988, 0.208, 22.158], [6.425, 0.209, 23.683], [1.173, 3.706, 23.689], [3.119, 5.096, 19.612], [7.571, 5.456, 23.26], [2.229, 7.025, 19.941], [7.754, 1.921, 19.691], [1.176, 0.208, 23.683], [1.173, 7.21, 23.692], [6.423, 7.208, 23.685], [1.782, 10.328, 16.161], [10.325, 8.857, 17.946], [2.238, 0.727, 19.179], [4.985, 3.707, 22.157], [8.825, 8.954, 21.675], [4.268, 5.791, 18.116], [4.984, 8.248, 19.186], [0.851, 1.959, 21.869], [4.986, 7.205, 22.159], [6.536, 0.399, 15.588], [0.916, 7.167, 18.481], [5.31, 4.262, 11.078], [2.197, 3.328, 19.586], [9.988, 4.954, 15.232], [2.92, 0.258, 11.892], [1.948, 0.062, 13.427], [1.694, 1.734, 14.173], [0.694, 4.226, 16.596], [7.272, 7.467, 11.203], [0.413, 9.498, 13.921], [3.976, 2.755, 17.559], [1.832, 5.522, 17.699], [9.565, 8.303, 13.541], [9.778, 7.625, 15.428], [5.359, 8.503, 16.642], [10.059, 2.883, 10.352], [7.903, 9.185, 13.855], [7.546, 8.727, 18.021], [3.19, 9.178, 19.614], [2.573, 1.648, 16.517], [2.999, 3.001, 14.119], [3.425, 5.522, 16.336], [6.368, 8.726, 12.355]]}, "structure_after_r2SCAN": {"cell_angstrom": [10.5, 10.5, 29.0], "elements": "Si Si O O Si O O Si O Si Si Si O O O O Si Si O O O O Si O O O O O Si O Si O O O O O Si O Si O Si O O O O O O O O O Si O Si Si Si Si O Si O O O O O Si Si O O O O O O Si O Hf O Hf O O O O O O O O O Hf O Hf Hf O O O O O O Hf Hf O Hf Hf O O O O O O Hf Hf O Hf Hf Hf O O Hf O Hf O O Hf O Hf O O Hf Hf O Hf O O O O O O Hf O O O O Hf O Hf O O O O Ga O Sc O O O O Ga O O O O O Sc Sc Ga Ga Sc", "tags": "01100001000110100010110101011010010101101011100000010111000111101101010122212111112121121221121211112112222111212221222222221211222111221122111111111111111111111111", "positions_angstrom": [[4.136, 7.156, 6.507], [7.007, 1.503, 12.24], [7.707, 2.498, 11.17], [8.192, 3.64, 8.825], [0.783, 10.255, 6.159], [3.46, 0.611, 9.191], [5.888, 6.121, 8.725], [2.702, 6.651, 10.919], [10.328, 5.417, 8.104], [1.398, 2.364, 6.652], [1.23, 7.497, 6.078], [3.516, 7.578, 13.648], [6.48, 0.078, 11.748], [1.045, 3.868, 6.228], [3.207, 2.603, 10.676], [9.166, 0.664, 9.024], [3.33, 0.616, 7.583], [4.938, 7.411, 9.122], [3.121, 6.979, 15.167], [4.761, 0.127, 7.044], [6.568, 4.863, 13.441], [2.526, 3.985, 15.461], [5.347, 4.935, 7.703], [4.009, 4.26, 13.214], [4.253, 4.158, 8.612], [5.055, 7.573, 13.274], [7.31, 9.97, 7.26], [1.358, 6.929, 10.078], [7.908, 0.115, 14.64], [4.71, 5.647, 6.388], [8.616, 3.562, 10.366], [0.608, 2.029, 8.033], [0.932, 1.259, 5.523], [1.083, 0.835, 10.29], [3.703, 7.352, 8.066], [2.901, 5.083, 10.693], [5.804, 9.42, 7.328], [2.505, 7.073, 12.486], [9.334, 6.055, 15.84], [8.168, 1.87, 6.878], [10.453, 1.594, 9.438], [9.794, 10.191, 6.755], [6.81, 3.468, 15.714], [5.784, 2.403, 12.827], [9.653, 7.034, 12.228], [0.265, 6.257, 5.634], [1.03, 7.616, 7.707], [5.348, 8.243, 6.26], [2.071, 10.156, 7.177], [5.714, 8.797, 8.832], [7.937, 3.423, 7.252], [5.334, 5.616, 15.748], [8.584, 0.428, 7.502], [2.685, 1.058, 10.529], [3.945, 3.971, 10.204], [8.681, 6.685, 10.969], [6.418, 3.913, 7.075], [10.377, 4.962, 6.541], [2.784, 7.264, 5.65], [4.132, 7.401, 10.529], [8.027, 1.259, 13.504], [8.591, 5.053, 10.963], [4.754, 3.603, 19.929], [0.256, 6.779, 8.872], [5.472, 3.971, 12.595], [3.206, 9.17, 14.077], [2.973, 2.084, 6.954], [9.377, 7.236, 9.585], [0.846, 8.879, 5.308], [7.701, 6.006, 15.732], [8.918, 4.305, 6.297], [6.616, 4.925, 15.061], [3.715, 0.021, 23.452], [10.335, 7.018, 21.988], [6.201, 1.769, 21.688], [6.04, 6.821, 17.556], [6.199, 5.268, 21.695], [0.982, 2.307, 17.16], [4.263, 0.09, 17.174], [2.509, 8.229, 17.652], [7.308, 6.242, 18.928], [9.181, 0.204, 15.634], [0.95, 8.767, 21.696], [7.506, 3.671, 19.664], [0.947, 5.269, 21.701], [3.55, 8.978, 16.14], [6.234, 1.464, 18.247], [2.422, 1.769, 23.08], [0.069, 9.451, 15.944], [8.963, 3.517, 23.456], [8.924, 1.774, 21.492], [7.461, 10.219, 19.701], [10.237, -0.028, 19.906], [3.677, 1.776, 21.496], [4.782, -0.015, 19.87], [10.334, 3.519, 21.985], [3.957, 1.81, 19.245], [9.803, 5.749, 17.424], [8.781, 5.08, 19.426], [0.63, 1.813, 19.096], [6.2, 8.768, 21.693], [10.002, 7.025, 19.821], [10.262, 3.603, 19.872], [3.675, 8.767, 21.499], [3.713, 3.518, 23.454], [8.921, 5.268, 21.5], [2.421, 5.267, 23.085], [6.053, 9.802, 18.18], [9.243, 1.708, 18.282], [8.98, 8.92, 19.327], [2.421, 8.767, 23.083], [5.677, 1.968, 16.298], [8.964, 0.021, 23.446], [8.962, 7.018, 23.458], [7.67, 8.767, 23.081], [4.216, 1.808, 14.977], [10.338, 0.019, 21.979], [6.522, 3.517, 23.506], [3.672, 5.268, 21.498], [7.672, 1.769, 23.076], [3.712, 7.018, 23.453], [5.088, 0.019, 21.982], [6.524, 0.02, 23.506], [1.272, 3.517, 23.512], [3.232, 4.902, 19.433], [7.67, 5.267, 23.083], [2.341, 6.845, 19.794], [7.844, 1.757, 19.54], [1.275, 0.02, 23.506], [1.272, 7.02, 23.516], [6.522, 7.019, 23.508], [1.843, 10.229, 16.044], [10.389, 8.682, 17.799], [2.314, 0.553, 19.055], [5.084, 3.518, 21.981], [8.924, 8.765, 21.498], [4.367, 5.681, 17.95], [5.094, 8.114, 18.996], [0.95, 1.77, 21.693], [5.085, 7.016, 21.982], [6.626, 0.307, 15.608], [1.022, 7.004, 18.348], [5.362, 4.225, 10.994], [2.281, 3.153, 19.449], [10.034, 4.873, 15.046], [2.965, 0.194, 11.845], [1.992, -0.027, 13.366], [1.799, 1.659, 14.104], [0.745, 4.102, 16.402], [7.278, 7.434, 11.176], [0.456, 9.434, 13.826], [4.032, 2.67, 17.41], [1.904, 5.346, 17.572], [9.587, 8.264, 13.454], [9.839, 7.54, 15.304], [5.423, 8.408, 16.483], [10.093, 2.889, 10.337], [7.938, 9.147, 13.803], [7.614, 8.549, 17.828], [3.298, 9.006, 19.466], [2.646, 1.563, 16.323], [3.106, 2.928, 13.968], [3.515, 5.396, 16.208], [6.38, 8.691, 12.316]]}, "run_times": ["melt and quench of 2 cells with the learned potential PET-MAD, 64 runs (164 atoms): 2,582 to 6,351 s each on 4 vCPUs (AMD EPYC, Intel Xeon).", "r²SCAN relaxation, 127 runs (164 atoms): 113 to 1,102 s each on 16 vCPUs (AMD EPYC, Intel Xeon).", "HSE06 single point, 4 runs (164 atoms): 692 to 893 s each on 16 vCPUs (AMD EPYC, Intel Xeon)."]}